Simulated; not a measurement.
{"formula": "NiRhPtAl", "space_group": "I-4m2", "property": "orbital make-up of the electronic states", "method": {"name": "r²SCAN, with Löwdin's projections of the states", "program": "our DFT code", "known_error": "In our tests on 61 crystals, our DFT code and VASP agreed within 0.05 eV on a centre and 1 point on a share nine times in ten, but another choice of orbitals often changes a share by 10 to 60% of itself, and typically moves a centre by 0.1 eV, or by 0.3 for an early metal's d and 0.7 for a metal's p."}, "notes": ["Our DFT code projects the states on free atoms' orbitals, made orthogonal by Löwdin's method, and our own script averages over energy, so counts and shares are approximate.", "A shell's centre is the mean energy of the middle 80% of its filled states, over all its element's atoms, and its marks are the means around their 10% and 90% points. Its count includes its share of the bonds, so a formally empty shell has one too.", "Energies are from the Fermi level, and states are counted down to −12 eV, or −17 for Al 3p. A shell may have gaps between its marks, so its centre is a mean and needn't be a level. Weight in a distant band can pull a mark far out, and the centre too.", "Densities of states are of both spins, and are converged to about 5%, except beside narrow peaks and in dips. Those at the Fermi level are averaged over about 0.1 eV, so beside a steep edge they take in its tail.", "The rest of the states lies in shells that aren't named, such as most elements' outer s, or in no orbital, as between the atoms. Most metals' empty p shells aren't projected on, so their neighbours' counts and shares take in part of that weight.", "These states are calculated without spin–orbit coupling, which would split Pt 5d.", "The remaining notes are on the crystal's structure and ground state.", "r²SCAN can give a metal moments that are too large, or that the real one lacks, and can choose the wrong order."], "values": {"filled_shells": {"Ni 3d": {"electrons_per_atom": 8.7, "centre_eV": -2.27, "lower_mark_eV": -4.6, "upper_mark_eV": -0.8}, "Rh 4d": {"electrons_per_atom": 8.5, "centre_eV": -2.72, "lower_mark_eV": -5.5, "upper_mark_eV": -0.9}, "Pt 5d": {"electrons_per_atom": 9.0, "centre_eV": -3.99, "lower_mark_eV": -5.9, "upper_mark_eV": -1.4}, "Al 3p": {"electrons_per_atom": 2.2, "centre_eV": -4.35, "lower_mark_eV": -7.2, "upper_mark_eV": -1.2}}, "states_at_the_fermi_level_per_eV_per_atom": 0.58, "mean_states_per_eV_per_atom_in_ranges_from_the_fermi_level": {"−1.5 to 0 eV": 1.08, "−0.3 to 0 eV": 0.51, "0 to 0.3 eV": 0.88, "0 to 1.5 eV": 0.44}, "shares_at_the_fermi_level_percent": {"Ni 3d": 45, "Rh 4d": 27, "Pt 5d": 13, "Al 3p": 7, "the rest": 8}, "states_at_the_fermi_level_per_eV_per_atom_of_its_element": {"Ni 3d": 1.04, "Rh 4d": 0.63, "Pt 5d": 0.3, "Al 3p": 0.17}}, "structure": {"cell": {"a": 3.965, "c": 6.749}, "sites": [["Ni", "2a", 0, 0, 0], ["Rh", "2c", 0, 0.5, 0.25], ["Pt", "2d", 0, 0.5, 0.75], ["Al", "2b", 0, 0, 0.5]], "relaxed_in": "r²SCAN", "starting_structure": "a calculated one from the Alexandria database"}, "ground_state": {"method": "r²SCAN", "program": "our DFT code", "energy_above_hull_meV_per_atom": 27, "magnetic_order": "ferromagnetic"}, "notes_on_the_results": {"notes": ["Within 1.5 eV of the Fermi level the density of states, per eV and atom and averaged over about 0.1 eV, is highest (1.78) at −1.00 eV. Within 1.5 eV of the Fermi level it is lowest (0.22) at +1.05 eV.", "The remaining notes are on the crystal's structure and ground state.", "The crystal's relaxation began in space group F-43m with 4 atoms in the primitive cell, and didn't keep that symmetry."]}, "run_times": {"this_property": ["Our DFT code, r²SCAN single point with density of states (16 atoms, 7×7×7 k-mesh, 13×13×13 k-mesh for the density of states, spin-polarised): 2.9 min on 16 vCPUs (AMD EPYC)."]}}